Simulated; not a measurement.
{"formula": "Li2CuH3", "space_group": "C2/c", "property": "effective masses", "method": {"name": "r²SCAN without spin–orbit coupling or phonons, as the bare bands' conductivity masses, averaged over each edge's carriers at 300 K", "program": "The DFT code and BoltzTraP2 26.3.1", "known_error": "In our tests against HSE06 with spin–orbit coupling, r²SCAN's mean masses were 8% off for the electrons of 12 semiconductors and 13% off for the holes of nine, which were mostly too light."}, "notes": ["A carrier's mass is the harmonic mean over directions.", "The distance to the next band is the least at one k-point, among the states within 0.1 eV of the edge.", "Coordinates of k are in the reciprocal axes of the conventional cell.", "The remaining notes are on the crystal's structure and ground state.", "The gap in r²SCAN is typically 20 to 30% too narrow, by our tests."], "values": {"electron_mass_mₑ": 0.31, "electron_masses_by_direction_mₑ": {"at 21° from a": 0.14, "at 2° from [101]": 0.62, "along b": 1.2}, "electron_density_of_states_mass_mₑ": 0.46, "effective_density_of_conduction_states_at_300_K_per_cm3": 7.9e+18, "conduction_bottom_at": "zone-boundary point k = (0, 1, 0)", "distance_to_the_next_conduction_band_eV": 0.8, "hole_mass_mₑ": 0.68, "hole_masses_by_direction_mₑ": {"at 28° from a": 0.28, "along b": 2.2, "at 4° from [101]": 2.9}, "hole_density_of_states_mass_mₑ": 1.2, "effective_density_of_valence_states_at_300_K_per_cm3": 3.2e+19, "valence_top_at": "Γ", "distance_to_the_next_valence_band_eV": 0.34}, "structure": {"cell": {"a": 4.793, "b": 8.76, "c": 9.998, "beta": 92.4}, "sites": [["Li", "8f", 0.2128, 0.1073, 0.426], ["Li", "8f", 0.2449, 0.3016, 0.1413], ["Cu", "8f", 0.2131, 0.4982, 0.3344], ["H", "4e", 0, 0.6118, 0.25], ["H", "4e", 0, 0.9776, 0.25], ["H", "8f", 0.1693, 0.3274, 0.3872], ["H", "8f", 0.1977, 0.1077, 0.0414]], "relaxed_in": "r²SCAN", "starting_structure": "a calculated one from the Alexandria database"}, "ground_state": {"method": "r²SCAN", "program": "dft", "energy_above_hull_meV_per_atom": 14, "magnetic_order": "none"}, "run_times": {"this_property": ["r²SCAN single point with band energies, 5 runs (24 atoms, 50 k-points): from 6 s (bands at 84 k-points) to 33 s (bands at 273 k-points) on 16 vCPUs (Intel Xeon), summing to 1.7 min.", "BoltzTraP2, band interpolation and Boltzmann transport (24 atoms, 4 bands, 584 irreducible k-points): 6 s on 4 vCPUs (AMD EPYC).", "Together these used 28 vCPU-minutes."]}}